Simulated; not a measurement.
{"formula": "K3V(O2)4", "space_group": "I-42m", "property": "lattice thermal conductivity", "of": {"temperature_K": 300}, "method": {"name": "the phonons' Boltzmann equation with three-phonon, four-phonon and isotope scattering, and wave-like tunnelling between branches, on forces from r²SCAN", "program": "The DFT code, phono3py 4.13 and FourPhonon 1.3, with our own scripts for the force constants", "known_error": "In our tests near 300 K, some in PBEsol, crystals that were too anharmonic for this method or had imaginary modes came out at 0.3 to 4 times the measured value."}, "notes": ["The crystal is taken as perfectly ordered, and any mixing of its elements on one kind of site, as in a solid solution, would usually lower the conductivity, and greatly if their masses differ widely.", "An element's sites are numbered in the order in which the structure lists them.", "Wavevectors q are in the reciprocal axes of the conventional cell.", "The remaining notes are on the crystal's structure and ground state.", "The gap in r²SCAN is typically 20 to 30% too narrow, by our tests."], "caution": "Some of these results are doubtful; see the notes after them.", "values": {"conductivity_W_per_m_K": null}, "structure": {"cell": {"a": 6.703, "c": 7.592}, "sites": [["K", "2a", 0, 0, 0], ["K", "4d", 0, 0.5, 0.25], ["V", "2b", 0, 0, 0.5], ["O", "8i", 0.135, 0.135, 0.3162], ["O", "8i", 0.2043, 0.2043, 0.4866]], "relaxed_in": "r²SCAN", "starting_structure": "a calculated one from the Materials Cloud three-dimensional crystals database, as copied in the data set Massive Atomic Diversity"}, "ground_state": {"method": "r²SCAN", "program": "dft", "energy_above_hull_meV_per_atom": 159, "magnetic_order": "none"}, "notes_on_the_results": {"notes": ["The conductivity isn't settled, since the calculation gives its phonons a mean width of 9.5% of their frequencies, which is too wide for the method, whose limit is 8%. That width may be the method's error, since the crystal has stiff bonds, with phonons up to 965 cm⁻¹, and where such bonds swing, as in a molecular ion, this method can overstate four-phonon scattering. Without four-phonon scattering, whose calculated rates are unsure once they are so high, the mean width would be 5.7%. The fitted force constants give no imaginary phonon.", "The solution itself came to 0.88 W/(m K), as a mean over directions. That and the figures below may be far off, and count as no values. In our tests, crystals that were too anharmonic mostly came out at 0.4 to 0.9 times their measured conductivities, but CuI at 4 times. The force constants were fitted to the forces in 118 randomly displaced supercells, with Born charges found by perturbation theory with r²SCAN.", "By direction, the solution came to 0.91 W/(m K) in the plane of a and b, and 0.81 along c.", "The heat capacity is 2.29 MJ/(m³ K). In displacements as large as classical thermal motion's, the cubic forces are 21% of the harmonic ones. The strongest bonds set that figure, which says little of a loosely held atom. Over all the modes, most of which carry little heat, the phonons' widths are on average 9.5% of their frequencies, and would be 5.7% without four-phonon scattering. Four-phonon collisions make 35% of the scattering of those that carry the heat.", "Half of the heat is carried by phonons below 51 cm⁻¹, and nine tenths below 145, in a spectrum that reaches 965 and whose widest gap runs from 647 to 929. Half is carried by free paths of over 2.7 nm, in modes that hold 1.1% of the heat capacity. Half is carried by phonons that are faster than 2.2 km/s, and half by those that live longer than 1.2 ps. These medians follow whichever modes still carry the heat, so more scattering can raise them.", "By frequency, in steps of 20 cm⁻¹ from zero, the shares of the heat are 8, 26, 24, 13, 9, 7, 3, 4, 2 and 1%, with 4% above 200. By branch, counted from the lowest at each wavevector, the first 6 carry 21, 20, 25, 6, 4 and 4%, and the other 30 together 21%.", "These are the 8 modes with the largest shares of the heat on this mesh of 686 wavevectors, each with its number of equivalent wavevectors, its frequency, speed and lifetime, and their joint share: branch 3 at q = (1/7, 0, 1/7), ×8, 45 cm⁻¹, 4.8 km/s, 4.3 ps, 8.4%; branch 2 at q = (1/7, 0, 0), ×4, 16 cm⁻¹, 2.4 km/s, 12 ps, 3.9%; branch 3 at q = (1/7, 0, 0), ×4, 39 cm⁻¹, 5.4 km/s, 2.3 ps, 3.5%; branch 2 at q = (1/7, 1/7, 1/7), ×8, 35 cm⁻¹, 3.0 km/s, 4.3 ps, 3.1%; branch 1 at q = (1/7, 0, 1/7), ×8, 23 cm⁻¹, 2.3 km/s, 5.8 ps, 2.6%; branch 2 at q = (1/7, 1/7, 0), ×4, 32 cm⁻¹, 3.1 km/s, 5.3 ps, 2.4%; branch 1 at q = (1/7, 1/7, 0), ×4, 23 cm⁻¹, 2.2 km/s, 10 ps, 2.3%; branch 2 at q = (1/7, 0, 1/7), ×8, 28 cm⁻¹, 2.9 km/s, 3.1 ps, 2.2%. The modes nearest Γ also stand for the longer waves that the mesh misses, so their shares, and those of the lowest frequencies, depend on the mesh. The four-phonon rates are sampled at random, so the lifetime and share of a mode that is scattered mostly that way can be far off.", "It would be 42% higher without four-phonon scattering, the same with one isotope of each element, and the same by relaxation times, which treat every collision as resisting the flow. Tunnelling between modes gives 41% of it, or 0.36 W/(m K), which is left out of the shares of the heat above. Our own correction for the longest sound waves, which phono3py's mesh samples poorly, gives 8% of the conductivity. In grains of 100 nm, whose walls scatter every phonon, it is 0.84 W/(m K), or 95% as much. That includes 0.36 W/(m K) of tunnelling, which was calculated again with the walls' scattering added to the modes' widths. Of the heat in those grains, tunnelling aside, half is carried below 54 cm⁻¹ and nine tenths below 149, and the lowest three branches carry 63%. With tunnelling, the conductivity within such a grain is 0.86 W/(m K) along a, 0.86 along b and 0.78 along c. Tunnelling isn't calculated again for the mean values without four-phonon scattering and with one isotope of each element, but is held at 0.36 W/(m K).", "By the fitted force constants, the lowest optical mode at Γ is 51 cm⁻¹, moving the atoms mostly along c, with 76% of its kinetic energy on K (73% on K2) and 18% on O; and the lowest mode of the waves that double the cell, at the zone-boundary point q = (0, 0, 1), is 19 cm⁻¹, moving the atoms mostly along c, with 92% of its kinetic energy on K (92% on K2). Under 40 cm⁻¹ the fit can be off by tens of cm⁻¹, and can hide a weak instability. A mode can be low because its atoms are heavy, so these shares needn't show which atom is held most loosely.", "At 300 K its phonons are strongly damped. Heat then also shifts their frequencies, which is left out, and can change the value by a third or more. The widths and the four-phonon share may be too high, and the conductivity too low, since the crystal has stiff bonds, with phonons up to 965 cm⁻¹, and where such bonds swing, as in a molecular ion, this method can overstate four-phonon scattering.", "A separate calculation of its harmonic spectrum, by frozen waves, found no imaginary mode at its own wavevectors."]}, "run_times": {"this_property": ["Drawing of randomly displaced supercells: 1 s on 4 vCPUs (AMD EPYC).", "r²SCAN single point, 98 runs: from 7 s (48 atoms, 12 k-points) to 19 s (60 atoms, 12 k-points) on 16 vCPUs (AMD EPYC), summing to 17 min.", "r²SCAN single point, 24 runs: from 15 s to 23 s (both of those: 36 atoms, 12 k-points) on 4 vCPUs (AMD EPYC), summing to 7.0 min.", "r²SCAN DFPT permittivity and Born charges with their ground state (12 atoms, 5×5×5 k-mesh, further k-points of its own for the field's response): 11 s on 16 vCPUs (AMD EPYC).", "phono3py and FourPhonon, phonon Boltzmann transport with three-phonon scattering and randomly sampled four-phonon processes, after a fit of force constants to given forces (12 atoms, 686 three-phonon q-points): 3.9 min on 16 vCPUs (AMD EPYC).", "Together these used 6.0 vCPU-hours."]}}